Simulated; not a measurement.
{"formula": "Ca3AlN3", "space_group": "Cmce", "property": "effective masses", "method": {"name": "r²SCAN without spin–orbit coupling or phonons, as the bare bands' conductivity masses, averaged over each edge's carriers at 300 K", "program": "The DFT code and BoltzTraP2 26.3.1", "known_error": "In our tests against HSE06 with spin–orbit coupling, r²SCAN's mean masses were 8% off for the electrons of 12 semiconductors and 13% off for the holes of nine, which were mostly too light."}, "notes": ["A carrier's mass is the harmonic mean over directions.", "The distance to the next band is the least at one k-point, among the states within 0.1 eV of the edge.", "Coordinates of k are in the reciprocal axes of the conventional cell.", "The remaining notes are on the crystal's structure and ground state.", "The gap in r²SCAN is typically 20 to 30% too narrow, by our tests."], "caution": "The crystal's structure or ground state is in some doubt; see the notes after the results.", "structure": {"cell": {"a": 14.91, "b": 5.514, "c": 9.682}, "sites": [["Ca", "8f", 0, 0.1288, 0.1615], ["Ca", "16g", 0.1814, 0.1458, 0.8645], ["Al", "8d", 0.4133, 0, 0], ["N", "8f", 0, 0.2034, 0.4074], ["N", "16g", 0.1567, 0.205, 0.6166]], "relaxed_in": "r²SCAN", "starting_structure": "a calculated one from the Alexandria database"}, "values": {"electron_mass_mₑ": 1.2, "electron_masses_by_direction_mₑ": {"along c": 0.75, "along b": 1.0, "along a": 6.3}, "electron_density_of_states_mass_mₑ": 1.6, "effective_density_of_conduction_states_at_300_K_per_cm3": 5e+19, "conduction_bottom_at": "Γ", "distance_to_the_next_conduction_band_eV": 0.3, "hole_mass_mₑ": 1.7, "hole_masses_by_direction_mₑ": {"along c": 0.79, "along b": 2.6, "along a": 11}, "hole_density_of_states_mass_mₑ": 2.6, "effective_density_of_valence_states_at_300_K_per_cm3": 1e+20, "valence_top_at": "zone-boundary point k = (1, 0, 0)", "distance_to_the_next_valence_band_eV": 0.15}, "ground_state": {"method": "r²SCAN", "program": "dft", "energy_above_hull_meV_per_atom": 54, "magnetic_order": "none"}, "notes_on_the_results": {"notes": ["The remaining notes are on the crystal's structure and ground state.", "The crystal lies 54 meV per atom above another structure of this formula, one from the Materials Project in space group P2_1/c."]}, "run_times": {"this_property": ["r²SCAN single point with band energies, 5 runs (28 atoms, 24 k-points): from 9 s (bands at 28 k-points) to 35 s (bands at 320 k-points) on 16 vCPUs (AMD EPYC), summing to 2.0 min.", "BoltzTraP2, band interpolation and Boltzmann transport (28 atoms, 8 bands, 406 irreducible k-points): 4 s on 4 vCPUs (AMD EPYC).", "Together these used 33 vCPU-minutes."]}}